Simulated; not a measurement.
{"material": "amorphous La₀.₇Be₀.₃O₁.₃₅ on 4H-SiC", "family": "amorphous insulators on GaN and silicon carbide", "design": {"channel": "4H-SiC", "host": "La", "guest": "Be", "share": 0.3, "nitrogen": 0}, "what": "one cell of amorphous La₀.₇Be₀.₃O₁.₃₅", "formula": "Be13La30O58", "method": "Quenched from the melt with the learned potential PET-MAD, which also gave the vibrations, and relaxed with its cell in r²SCAN (our DFT code). The gap with vibrations is from one snapshot, so its difference from the gap at rest is noisy. A gap is at Γ. It passes over one filled level for every 20 anions, and up to as many empty ones that are spread over fewer than ten atoms. The optical permittivity is from r²SCAN in VASP.", "check_against_measurements": {"summary": "Barriers for holes were compared with 18 photoemission values from three groups, mostly of simple oxides on GaN. A change of insulator within one group's values was 0.63 eV off, against 1.03 eV for predicting no change, but among the metal oxides alone it was hardly better than predicting no change. Barriers for electrons failed the same check (1.6 eV off, no better than no change), and oxynitrides, the interface's own dipole and the other properties are unchecked.", "properties": {"barrier for holes": {"bar": "missed, with an error in a change of 0.63 eV, where 0.5 was allowed and predicting no change gives 1.03", "least_change_taken_as_resolved": "0.65 eV"}}, "failed": {"barrier for electrons": "an error in a change of 1.63 eV, against a bar of 0.50 and 1.60 for predicting no change"}}, "known_limit": "Against 12 measured cases on GaN and SiC, ten of this method's conduction edges were within about 0.8 eV, as often high as low. MgO's was about 3 eV too low, and that of an oxide of Al and Ti 1.5 eV too high. So a change in the barrier for electrons between insulators was no better than predicting none.", "caveats": ["By our own rule, a cell is partly crystallised if its cations' strongest Bragg peak is over half a perfect crystal's. Glassy ones have 0.15 to 0.4 of it, and some lie between.", "The hybrid's gaps of these glasses can miss those of real films by about 2 eV either way. Silica's is 9.9 eV against a measured 8.9 (Afanas'ev and Stesmans, 2000), and MgO's barriers on GaN are 2.3 eV for holes and 0.1 for electrons, against a measured 1.2 and 2.8 (Supardan and colleagues, 2019)."], "quench_ps": 14.1, "partly_crystallised": false, "density_g_cm3": 5.605, "optical_permittivity_zz": 3.918, "gap_ev": {"r2scan": 4.074, "hse06": 5.116, "dielectric_dependent_pbe0": 5.9, "dielectric_dependent_pbe0_with_vibrations": 5.673}, "cations": {"Be": {"anions_around": 3.538, "median_bond_angstrom": 1.613}, "La": {"anions_around": 6.567, "median_bond_angstrom": 2.468}}, "largest_force_left_ev_angstrom": 0.047, "structure_from_learned_potential": {"lattice_angstrom": [[11.587, 0.0, 0.0], [0.0, 11.587, 0.0], [0.0, 0.0, 11.587]], "sites_fractional": [["O", 0.0123, 0.1054, 0.7146], ["Be", 0.6549, 0.1912, 0.8549], ["La", 0.5735, 0.7936, 0.8118], ["O", 0.1924, 0.6938, 0.9236], ["Be", 0.2763, 0.4273, 0.585], ["O", 0.6959, 0.3156, 0.814], ["O", 0.0294, 0.5635, 0.5325], ["Be", 0.5964, 0.0353, 0.7869], ["O", 0.5981, 0.4954, 0.4591], ["O", 0.3741, 0.2985, 0.283], ["La", 0.5503, 0.2407, 0.1796], ["O", 0.5619, 0.7546, 0.0221], ["O", 0.0564, 0.786, 0.1183], ["O", 0.796, 0.8255, 0.4131], ["La", 0.2245, 0.3807, 0.1104], ["La", 0.4067, 0.8934, 0.5551], ["O", 0.2303, 0.7688, 0.5267], ["O", 0.4432, 0.3833, 0.7222], ["La", 0.9267, 0.9189, 0.7536], ["O", 0.4508, 0.0639, 0.1616], ["O", 0.1188, 0.2635, 0.2296], ["La", 0.0616, 0.1646, 0.9123], ["O", 0.7346, 0.0857, 0.8022], ["La", 0.1766, 0.7026, 0.7225], ["O", 0.1506, 0.3837, 0.595], ["O", 0.3331, 0.5498, 0.1456], ["O", 0.3237, 0.8203, 0.1108], ["O", 0.4352, 0.6827, 0.4863], ["O", 0.8624, 0.9786, 0.5609], ["O", 0.5544, 0.8981, 0.4017], ["La", 0.1506, 0.8944, 0.9797], ["La", 0.0431, 0.0779, 0.5026], ["La", 0.9241, 0.2094, 0.2422], ["O", 0.2563, 0.5723, 0.3877], ["O", 0.9476, 0.2471, 0.4625], ["O", 0.0499, 0.7585, 0.3904], ["O", 0.9481, 0.7372, 0.8386], ["La", 0.4887, 0.5622, 0.6558], ["O", 0.9498, 0.3204, 0.83], ["La", 0.7173, 0.034, 0.4163], ["La", 0.637, 0.7072, 0.4417], ["O", 0.0481, 0.5195, 0.7571], ["O", 0.9052, 0.4233, 0.2928], ["O", 0.5263, 0.1619, 0.8066], ["La", 0.0037, 0.6224, 0.993], ["Be", 0.0067, 0.6885, 0.4989], ["O", 0.7168, 0.2051, 0.2904], ["La", 0.5071, 0.23, 0.6156], ["La", 0.4359, 0.5064, 0.3346], ["Be", 0.1942, 0.0117, 0.7294], ["O", 0.9241, 0.0304, 0.326], ["La", 0.1986, 0.6943, 0.2374], ["La", 0.5126, 0.3787, 0.9034], ["O", 0.079, 0.5339, 0.1973], ["La", 0.0969, 0.3968, 0.4012], ["O", 0.5525, 0.9635, 0.679], ["O", 0.9636, 0.9843, 0.9428], ["La", 0.6826, 0.6122, 0.0934], ["La", 0.3785, 0.665, 0.9879], ["O", 0.8961, 0.1888, 0.045], ["O", 0.1895, 0.9442, 0.377], ["O", 0.2355, 0.0688, 0.8417], ["O", 0.518, 0.5753, 0.8653], ["La", 0.3998, 0.0852, 0.9551], ["Be", 0.1547, 0.8329, 0.4383], ["O", 0.3844, 0.2772, 0.0206], ["O", 0.5695, 0.6647, 0.2568], ["Be", 0.2968, 0.6456, 0.5002], ["O", 0.3645, 0.3685, 0.4999], ["La", 0.9078, 0.8406, 0.2451], ["Be", 0.0736, 0.484, 0.6304], ["La", 0.8457, 0.2359, 0.6766], ["Be", 0.0405, 0.4169, 0.8418], ["Be", 0.8668, 0.8518, 0.5197], ["Be", 0.2834, 0.1217, 0.5143], ["O", 0.2092, 0.2, 0.4361], ["O", 0.6675, 0.6871, 0.6579], ["O", 0.6886, 0.2068, 0.5381], ["La", 0.7631, 0.0278, 0.0072], ["Be", 0.9466, 0.5312, 0.2272], ["O", 0.6242, 0.422, 0.0935], ["O", 0.8217, 0.4277, 0.6106], ["La", 0.5219, 0.8696, 0.1894], ["O", 0.1951, 0.0721, 0.0685], ["O", 0.9345, 0.7609, 0.5889], ["O", 0.647, 0.1961, 0.9981], ["O", 0.4062, 0.1352, 0.4666], ["Be", 0.3426, 0.2651, 0.4145], ["La", 0.7581, 0.3771, 0.4331], ["O", 0.7256, 0.9206, 0.1745], ["O", 0.2892, 0.5599, 0.6156], ["O", 0.5756, 0.968, 0.9113], ["La", 0.8028, 0.3534, 0.978], ["O", 0.869, 0.6297, 0.1779], ["O", 0.3934, 0.7611, 0.7412], ["La", 0.8455, 0.5945, 0.7169], ["La", 0.259, 0.0929, 0.2509], ["O", 0.2454, 0.0392, 0.6076], ["O", 0.1304, 0.8946, 0.7536], ["O", 0.0975, 0.4175, 0.9608], ["O", 0.8184, 0.5488, 0.9322]]}, "structure_after_r2scan": {"lattice_angstrom": [[11.311, 0.134, 0.049], [0.134, 11.805, 0.26], [0.049, 0.26, 11.571]], "sites_fractional": [["O", 0.0355, 0.1065, 0.7078], ["Be", 0.6451, 0.1878, 0.8273], ["La", 0.6324, 0.7775, 0.8301], ["O", 0.1722, 0.7103, 0.9351], ["Be", 0.2901, 0.4124, 0.6218], ["O", 0.6682, 0.3153, 0.7761], ["O", 0.0443, 0.5694, 0.5323], ["Be", 0.6089, 0.0206, 0.7751], ["O", 0.5843, 0.4635, 0.4753], ["O", 0.3914, 0.2843, 0.297], ["La", 0.5504, 0.2292, 0.1736], ["O", 0.5612, 0.7503, 0.0306], ["O", 0.0347, 0.7969, 0.1158], ["O", 0.8007, 0.8113, 0.4321], ["La", 0.2125, 0.3888, 0.1032], ["La", 0.4224, 0.8972, 0.5698], ["O", 0.235, 0.7811, 0.5314], ["O", 0.3959, 0.3917, 0.72], ["La", 0.9114, 0.9351, 0.7621], ["O", 0.4504, 0.0535, 0.1528], ["O", 0.1272, 0.2823, 0.2489], ["La", 0.0678, 0.1857, 0.9068], ["O", 0.7444, 0.0907, 0.7924], ["La", 0.1825, 0.7278, 0.7296], ["O", 0.1516, 0.387, 0.6387], ["O", 0.3304, 0.5461, 0.138], ["O", 0.3165, 0.8246, 0.1105], ["O", 0.4426, 0.6908, 0.5149], ["O", 0.8694, 0.9715, 0.5606], ["O", 0.5538, 0.8934, 0.4053], ["La", 0.1441, 0.9145, 0.9923], ["La", 0.0553, 0.0515, 0.4924], ["La", 0.9404, 0.2024, 0.2282], ["O", 0.2735, 0.6077, 0.383], ["O", 0.956, 0.2245, 0.459], ["O", 0.0613, 0.7676, 0.3874], ["O", 0.8307, 0.7914, 0.8821], ["La", 0.48, 0.5756, 0.6799], ["O", 0.9401, 0.3573, 0.7976], ["La", 0.7207, 0.0298, 0.4159], ["La", 0.6368, 0.6971, 0.4487], ["O", 0.0635, 0.5529, 0.7635], ["O", 0.9096, 0.418, 0.2841], ["O", 0.524, 0.1401, 0.7739], ["La", 0.9714, 0.6526, 0.9858], ["Be", 0.0283, 0.6963, 0.5016], ["O", 0.7251, 0.1967, 0.2805], ["La", 0.5217, 0.2695, 0.605], ["La", 0.4277, 0.495, 0.3398], ["Be", 0.1686, 0.0267, 0.7363], ["O", 0.926, 0.0232, 0.3197], ["La", 0.1883, 0.6871, 0.2181], ["La", 0.4874, 0.37, 0.903], ["O", 0.0645, 0.5403, 0.1538], ["La", 0.0842, 0.3746, 0.4417], ["O", 0.5918, 0.9274, 0.6828], ["O", 0.9571, 0.0043, 0.9443], ["La", 0.6673, 0.592, 0.0988], ["La", 0.3751, 0.6795, 0.9784], ["O", 0.89, 0.212, 0.0341], ["O", 0.2051, 0.9498, 0.37], ["O", 0.233, 0.0668, 0.8521], ["O", 0.5199, 0.5597, 0.8875], ["La", 0.4154, 0.0793, 0.9434], ["Be", 0.172, 0.8353, 0.4257], ["O", 0.3756, 0.2644, 0.0284], ["O", 0.5675, 0.6485, 0.2701], ["Be", 0.2998, 0.6594, 0.5053], ["O", 0.3424, 0.3685, 0.4993], ["La", 0.8943, 0.8358, 0.2511], ["Be", 0.1294, 0.519, 0.6345], ["La", 0.8607, 0.2328, 0.6574], ["Be", 0.0615, 0.424, 0.8131], ["Be", 0.8759, 0.8436, 0.5326], ["Be", 0.2915, 0.1183, 0.5373], ["O", 0.2145, 0.1899, 0.4491], ["O", 0.6771, 0.6537, 0.6581], ["O", 0.7009, 0.2037, 0.5271], ["La", 0.7619, 0.0319, 0.0074], ["Be", 0.9399, 0.527, 0.2137], ["O", 0.6172, 0.4033, 0.0925], ["O", 0.8514, 0.4156, 0.5608], ["La", 0.517, 0.8623, 0.1957], ["O", 0.1522, 0.0962, 0.087], ["O", 0.9576, 0.7595, 0.6026], ["O", 0.6256, 0.1959, 0.9699], ["O", 0.419, 0.1407, 0.4992], ["Be", 0.3427, 0.2577, 0.4263], ["La", 0.7501, 0.3645, 0.4025], ["O", 0.7158, 0.929, 0.1821], ["O", 0.2687, 0.5657, 0.6172], ["O", 0.5894, 0.9618, 0.9066], ["La", 0.7853, 0.3563, 0.9445], ["O", 0.853, 0.6298, 0.1822], ["O", 0.3937, 0.7466, 0.7655], ["La", 0.8681, 0.5593, 0.6787], ["La", 0.2628, 0.1054, 0.2475], ["O", 0.2468, 0.0252, 0.6186], ["O", 0.1143, 0.9023, 0.7762], ["O", 0.1282, 0.3796, 0.9235], ["O", 0.8097, 0.5464, 0.9382]]}, "run_times": ["r²SCAN and HSE06 on the channel's crystal in our DFT code (8 atoms): 8 s on 16 vCPUs (Intel Xeon).", "melt, quench and vibrations of the glass with PET-MAD, 6 runs (101 atoms): 2,463 to 2,629 s each on 4 vCPUs (AMD EPYC).", "r²SCAN relaxation of the glass in our DFT code, 6 runs (101 atoms): 337 to 591 s each on 16 vCPUs (AMD EPYC, Intel Xeon).", "levels of the glass in our DFT code, once with HSE06 and twice with dielectric-dependent PBE0, 6 runs (101 atoms): 236 to 787 s each on 16 vCPUs (AMD EPYC, Intel Xeon).", "melt and quench of the insulator on the channel with PET-MAD, 10 runs (274 atoms): 826 to 1,946 s each on 16 vCPUs (AMD EPYC, Intel Xeon).", "r²SCAN relaxation of the stack in our DFT code, 10 runs (370 atoms): 207 to 620 s each on 16 vCPUs (AMD EPYC, Intel Xeon)."]}